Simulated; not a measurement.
{"formula": "YAl3N4", "space_group": "Cm", "property": "a dopant's or impurity's charge states, levels and formation energy", "of": {"defect": "Pb on Al's site", "site": ["Al", "2a", 0.2359, 0, 0.8852]}, "series": ["Guests on Al's site in YAl3N4 (Cm)", "Pb on Al's site in different crystals"], "results": {"r²SCAN": {"method": {"name": "r²SCAN supercell at one k-point, searched from several starting structures in PBEsol, corrected for its size, and set against HSE06's band edges, with the energies of the states that are stable or nearly so from a larger supercell of 144 atoms", "program": "VASP 6.6.1 for the supercells and the alignment of the band edges, and our DFT code for the host's permittivities, gap in HSE06 and competing phases, with our own scripts for the search, the relaxations and the size correction", "known_error": "As it's run here, 16 levels of single donors were 0.12 eV from measured ones on average, or 39% of their mean depth. It gave no value for 4 more, which may be the harder ones. The tests of the method as it's run here weren't blind: the calculation, and our rules for which values count, were refined after results on those cases had been seen, though nothing was fitted to them. With earlier builds and no larger supercell, a blind test missed our pass mark on 20 donors, whose depths were 0.15 eV from measured ones on average (75% of the mean depth). Formation energies were checked only for 8 interstitial 3d metals in Si, and were 0.43 eV (16%) from measured ones on average, and mostly too low.", "formation_energies": "They are VASP's, all lowered by 0.05 eV, which is our DFT code's difference from it on single points at a charge of +1, each with its own elements. That is because VASP's PAW files here are lighter."}, "values": {"host_band_gap_in_HSE06_eV": 3.71, "stable_charges": [1, 0, -1, -2], "transition_levels": [{"charges": "+1/0", "above_valence_band_eV": 1.96, "below_conduction_band_eV": 1.75}, {"charges": "0/-1", "above_valence_band_eV": 2.04, "below_conduction_band_eV": 1.67}, {"charges": "-1/-2", "above_valence_band_eV": 3.66, "below_conduction_band_eV": 0.05}], "formation_energy_with_fermi_level_at_valence_band_top_eV": {"+1": 0.58, "0": 2.54, "-1": 4.58, "-2": 8.24, "-3": 12.03}, "formation_energy_with_fermi_level_in_mid_gap_eV": 2.43, "growth_for_these_energies": {"favours_the_defect": "most", "chemical_potentials_from_elements_at_0_K_eV": {"Pb": 0.0, "Al": -2.23}, "in_equilibrium_with": ["the phases into which the crystal would decompose, in its place", "N₂ gas at 1000 K and 1 bar", "elemental Pb", "solid AlN from the Materials Project"]}, "unpaired_electrons": {"+1": 0, "0": 1, "-1": 0, "-2": 1}, "capture_of_a_carrier": {"charge_before": 0, "captures": "hole", "zero_phonon_line_eV": 1.96, "relaxation_energy_eV": 0.77, "mean_phonon_energy_meV": 51, "huang_rhys_factor": 15.1, "classical_barrier_to_nonradiative_capture_eV": 0.47, "emission_peak_if_radiative_eV": 1.2, "emission_width_at_300_K_eV": 0.53}}, "bader_charges": {"method": "Bader's partition of r²SCAN's density in our DFT code, on VASP's structures and spins, in units of e. They are usually much smaller than formal charges.", "by_the_cell's_charge": {"+1": {"guest": 1.46, "atom_that_it_replaces": 2.47, "nearest_neighbours": [{"element": "N", "count": 4, "mean_charge": -1.98, "in_the_perfect_crystal": -2.39}]}, "0": {"guest": 1.09, "atom_that_it_replaces": 2.47, "nearest_neighbours": [{"element": "N", "count": 4, "mean_charge": -2.07, "in_the_perfect_crystal": -2.39}]}, "−1": {"guest": 0.87, "atom_that_it_replaces": 2.47, "nearest_neighbours": [{"element": "N", "count": 3, "mean_charge": -2.16, "in_the_perfect_crystal": -2.39}]}, "−2": {"guest": 0.38, "atom_that_it_replaces": 2.47, "nearest_neighbours": [{"element": "N", "count": 3, "mean_charge": -2.19, "in_the_perfect_crystal": -2.39}]}}}, "second_code": {"method": "Our DFT code repeated the stable states in r²SCAN as single points on VASP's structures and spins, with its own PAW files and its own energies of the elements. It then searched each for a lower electronic state, with the spin free and the atoms held. The structures, the band edges, any change in a larger supercell and any hydrogen-like estimate are taken from the first calculation, so those aren't checked.", "levels_above_valence_band": {"(+1/0)": {"VASP_eV": 1.96, "dft_eV": 1.99, "difference_as_percent_of_the_gap": 0.8}, "(0/−1)": {"VASP_eV": 2.04, "dft_eV": 2.05, "difference_as_percent_of_the_gap": 0.3}, "(−1/−2)": {"VASP_eV": 3.66, "dft_eV": 3.65, "difference_as_percent_of_the_gap": -0.2}}, "formation_energy_from_the_elements_in_mid_gap": {"VASP_eV": 4.71, "dft_eV": 4.66, "difference_as_percent": -1.0}, "search_by_charge": {"+1": "It found no state more than 0.05 eV lower.", "0": "It found no state more than 0.05 eV lower.", "−1": "It found no state more than 0.05 eV lower.", "−2": "It found no state more than 0.05 eV lower."}}, "g0w0": {"method": "Our DFT code ran G₀W₀ from r²SCAN, without spin–orbit coupling, on the host's own cell, with a k-mesh of 4×3×4, and on the defect's closed shells, with the supercell's 72 sites and one k-point. A closed shell's quasiparticle gives the level with the atoms held, and our own code corrects that for the cell's size, taking its charge as a point. VASP's energy of the relaxation that follows is added where an electron leaves, and subtracted where one arrives. A level that takes several electrons at once is the mean of its steps. These levels weren't converged in the cell's size or checked against measurements, and a d or f level can depend strongly on the functional from which G₀W₀ starts.", "host's_gap_eV": 4.09, "levels": {"(+1/0)": {"r²SCAN's_level_as_percent_of_HSE06's_gap": 53, "G₀W₀'s_level_above_its_valence_band_eV": 2.02, "as_percent_of_its_gap": 49, "steps": [{"from_charge": 1, "to_charge": 0, "G₀W₀'s_level_with_the_atoms_held_eV": 2.89, "r²SCAN's_relaxation_energy_eV": 0.86, "change_in_a_larger_supercell_eV": -0.01}]}, "(0/−1)": {"r²SCAN's_level_as_percent_of_HSE06's_gap": 55, "G₀W₀'s_level_above_its_valence_band_eV": 1.99, "as_percent_of_its_gap": 49, "steps": [{"from_charge": -1, "to_charge": 0, "G₀W₀'s_level_with_the_atoms_held_eV": 1.33, "r²SCAN's_relaxation_energy_eV": 0.62, "change_in_a_larger_supercell_eV": 0.04}]}, "(−1/−2)": {"r²SCAN's_level_as_percent_of_HSE06's_gap": 99, "G₀W₀'s_level_above_its_valence_band_eV": 3.77, "as_percent_of_its_gap": 92, "steps": [{"from_charge": -1, "to_charge": -2, "G₀W₀'s_level_with_the_atoms_held_eV": 4.97, "r²SCAN's_relaxation_energy_eV": 1.03, "change_in_a_larger_supercell_eV": -0.17}]}}}}, "HSE06": {"method": {"name": "HSE06 supercell at one k-point, with the atoms relaxed from where r²SCAN left them after a search in PBEsol, and corrected for its size, with r²SCAN's changes of energy in a larger supercell of 144 atoms", "program": "Our DFT code, after the semilocal runs in VASP 6.6.1, with our own scripts for the search, the relaxations and the size correction", "known_error": "As it's run here, 19 levels of single donors were 0.10 eV from measured ones on average, or 32% of their mean depth. It gave no value for 1 more, which may be the harder ones. The tests of the method as it's run here weren't blind: the calculation, and our rules for which values count, were refined after results on those cases had been seen, though nothing was fitted to them. With an earlier build of VASP, no larger supercell and the atoms held, a blind test missed our pass mark on 20 donors, whose depths were 0.13 eV from measured ones on average (59% of the mean depth)."}, "values": {"host_band_gap_eV": 3.73, "stable_charges": [1, -1, -2, -3], "further_charges_may_be_stable": true, "transition_levels": [{"charges": "+1/-1", "above_valence_band_eV": 2.02, "below_conduction_band_eV": 1.71}, {"charges": "-1/-2", "above_valence_band_eV": 3.64, "below_conduction_band_eV": 0.09}, {"charges": "-2/-3", "above_valence_band_eV": 3.65, "below_conduction_band_eV": 0.08}]}}, "DD-RSH-CAM": {"method": {"name": "DD-RSH-CAM supercell at one k-point, with the atoms relaxed from where r²SCAN left them after a search in PBEsol, and corrected for its size, with r²SCAN's changes of energy in a larger supercell of 144 atoms", "program": "Our DFT code, after the semilocal runs in VASP 6.6.1, with our own scripts for the search, the relaxations and the size correction", "known_error": "As it's run here, 20 levels of single donors were 0.15 eV from measured ones on average, or 50% of their mean depth, and mostly too deep. The tests of the method as it's run here weren't blind: the calculation, and our rules for which values count, were refined after results on those cases had been seen, though nothing was fitted to them. With an earlier build of VASP, no larger supercell and the atoms held, a blind test missed our pass mark on 17 donors, whose depths were 0.19 eV from measured ones on average (79% of the mean depth)."}, "values": {"host_band_gap_eV": 4.26, "stable_charges": [1, 0, -1, -2, -3], "transition_levels": [{"charges": "+1/0", "above_valence_band_eV": 2.52, "below_conduction_band_eV": 1.73}, {"charges": "0/-1", "above_valence_band_eV": 2.53, "below_conduction_band_eV": 1.73}, {"charges": "-1/-2", "above_valence_band_eV": 4.06, "below_conduction_band_eV": 0.2}, {"charges": "-2/-3", "above_valence_band_eV": 4.1, "below_conduction_band_eV": 0.16}], "capture_of_a_carrier": {"charge_before": 0, "captures": "hole", "zero_phonon_line_eV": 2.52, "relaxation_energy_eV": 0.96, "mean_phonon_energy_meV": 53, "huang_rhys_factor": 18.0, "classical_barrier_to_nonradiative_capture_eV": 0.64, "emission_peak_if_radiative_eV": 1.57, "emission_width_at_300_K_eV": 0.6}}}}, "agreement": "The functionals r²SCAN, HSE06 and DD-RSH-CAM agree that this defect can turn positive (a donor level) or negative (an acceptor level), but not on its charges: in r²SCAN it is stable at a charge of +1, 0, −1 and −2; in HSE06 at +1, −1, −2 and −3; in DD-RSH-CAM at +1, 0, −1, −2 and −3. A level counts here however deep it is, and needn't dope the crystal. Further charges may be stable in HSE06. Of the levels that can be compared, (+1/0) differs most: r²SCAN and DD-RSH-CAM put it 53% and 59% of the way up their gaps, and differ by 6% of the gap. These results aren't independent: the hybrids start from r²SCAN's structures and spins, or from each other's, and try no other charge, and r²SCAN takes HSE06's band edges.", "formation_energy_from_the_elements_in_mid_gap": {"about": "The guest comes from its element at 0 K, and any atom that it replaces returns to its own, so no compound limits their chemical potentials. The Fermi level is in the middle of HSE06's gap, and each method has its own lowest charge there. The elements have r²SCAN's structures and magnetic orders in each method, but for weak moments and moves worth under 0.05 eV, and any change that r²SCAN found in a larger supercell is added in each. Unless it's noted otherwise, the r²SCAN and rev-vdW-DF2 values are VASP's, shifted by our DFT code's difference from it on single points in r²SCAN. The HSE06 value comes from the same code and supercells as its levels, with no dispersion forces. The rev-vdW-DF2 value comes from single points in VASP on r²SCAN's structures and spins, at each charge within 0.5 eV of the lowest in r²SCAN. HSE06's and rev-vdW-DF2's formation energies haven't been checked against measurements.", "r²SCAN": {"program": "VASP, shifted towards our DFT code", "charge": 1, "energy_eV": 4.66}, "HSE06": {"program": "our DFT code", "charge": 1, "energy_eV": 4.77, "by_charge_with_fermi_level_at_valence_band_top_eV": {"+1": 2.91, "−1": 6.95, "−2": 10.59, "−3": 14.24}}, "rev-vdW-DF2": {"program": "VASP, shifted towards our DFT code", "charge": 1, "energy_eV": 4.74}, "agreement": {"on_the_sign": "they agree", "spread_eV": 0.11, "spread_as_percent_of_the_mean_size": 2}}, "explaining_quantities": {"about": "These are for the first supercell, and the charges that came out stable, except those whose energy is only an estimate. Each functional relaxes from the last one's structure, and stops once it's predicted to gain under 8 meV more (16 in r²SCAN, after its first step), so distances may be a few hundredths of an Å off its own minimum, or still the last one's. One k-point can split bonds that should be equal, by as much as 6% for a soft centre in a narrow gap, and so a splitting of that size doesn't show a real distortion. A guest's move off its site may be false too. Orbitals are Kohn–Sham ones at the supercell's one k-point, which misses the band edges, and count from that functional's own valence-band top with no correction for the cell's charge, so they aren't transition levels. The nearest atoms needn't all be bonded.", "host_band_edges_on_r²SCAN's_structure_with_the_mean_potentials_aligned": {"r²SCAN": {"valence_band_top_eV": 0.0, "conduction_band_bottom_eV": 2.99}, "HSE06": {"valence_band_top_eV": -0.67, "conduction_band_bottom_eV": 3.04}}, "host_static_permittivity_in_r²SCAN_principal_values": [9.7, 9.8, 11.6], "r²SCAN": {"moments_and_shares": "within VASP's atomic spheres", "nearest_atoms_of_the_replaced_atom_Å": {"N": [1.91, 1.93, 1.93, 2.06]}, "by_charge": {"+1": {"nearest_atoms_Å": {"N": [2.17, 2.18, 2.2, 2.26]}, "guest_off_its_site_Å": 0.06, "largest_move_of_a_host_atom_Å": 0.25, "the_cell's_moment_μB": 0, "highest_filled_orbital": {"eV": -0.04, "percent_on_the_guest": 0}, "lowest_empty_orbital": {"eV": 1.97, "percent_on_the_guest": 27}}, "0": {"no_atom_moved_in_this_functional": true, "nearest_atoms_Å": {"N": [2.27, 2.28, 2.39, 2.45]}, "guest_off_its_site_Å": 0.1, "largest_move_of_a_host_atom_Å": 0.48, "the_cell's_moment_μB": 1, "moment_on_the_guest_μB": 0.11, "highest_filled_orbital": {"eV": 1.03, "percent_on_the_guest": 23}, "lowest_empty_orbital": {"eV": 1.79, "percent_on_the_guest": 23}}, "-1": {"nearest_atoms_Å": {"N": [2.29, 2.3, 2.49, 2.87]}, "guest_off_its_site_Å": 0.09, "largest_move_of_a_host_atom_Å": 0.97, "the_cell's_moment_μB": 0, "highest_filled_orbital": {"eV": 0.84, "percent_on_the_guest": 18}, "lowest_empty_orbital": {"eV": 3.49, "percent_on_the_guest": 26}}, "-2": {"nearest_atoms_Å": {"N": [2.38, 2.39, 2.59, 3.11]}, "guest_off_its_site_Å": 0.31, "largest_move_of_a_host_atom_Å": 0.92, "the_cell's_moment_μB": 1, "moment_on_the_guest_μB": 0.19, "highest_filled_orbital": {"eV": 1.96, "percent_on_the_guest": 28}, "lowest_empty_orbital": {"eV": 2.83, "percent_on_the_guest": 30}}}}, "HSE06": {"moments_and_shares": "Hirshfeld's and Voronoi's, in our DFT code", "nearest_atoms_of_the_replaced_atom_Å": {"N": [1.91, 1.93, 1.93, 2.07]}, "by_charge": {"+1": {"nearest_atoms_Å": {"N": [2.16, 2.16, 2.17, 2.23]}, "guest_off_its_site_Å": 0.06, "largest_move_of_a_host_atom_Å": 0.22, "the_cell's_moment_μB": 0, "highest_filled_orbital": {"eV": -0.04, "percent_on_the_guest": 0}, "lowest_empty_orbital": {"eV": 3.05, "percent_on_the_guest": 23}}, "-1": {"nearest_atoms_Å": {"N": [2.28, 2.28, 2.47, 2.87]}, "guest_off_its_site_Å": 0.1, "largest_move_of_a_host_atom_Å": 0.97, "the_cell's_moment_μB": 0, "highest_filled_orbital": {"eV": 1.12, "percent_on_the_guest": 17}, "lowest_empty_orbital": {"eV": 4.36, "percent_on_the_guest": 13}}, "-2": {"nearest_atoms_Å": {"N": [2.37, 2.38, 2.59, 3.1]}, "guest_off_its_site_Å": 0.29, "largest_move_of_a_host_atom_Å": 0.93, "the_cell's_moment_μB": 1, "moment_on_the_guest_μB": 0.31, "highest_filled_orbital": {"eV": 2.39, "percent_on_the_guest": 29}, "lowest_empty_orbital": {"eV": 3.7, "percent_on_the_guest": 29}}, "-3": {"nearest_atoms_Å": {"N": [2.42, 2.42, 2.66], "Y": [3.05]}, "guest_off_its_site_Å": 0.48, "largest_move_of_a_host_atom_Å": 0.94, "the_cell's_moment_μB": 0, "highest_filled_orbital": {"eV": 2.28, "percent_on_the_guest": 31}, "lowest_empty_orbital": {"eV": 4.2, "percent_on_the_guest": 14}}}}, "DD-RSH-CAM": {"moments_and_shares": "Hirshfeld's and Voronoi's, in our DFT code", "nearest_atoms_of_the_replaced_atom_Å": {"N": [1.91, 1.93, 1.93, 2.07]}, "by_charge": {"+1": {"nearest_atoms_Å": {"N": [2.16, 2.16, 2.17, 2.23]}, "guest_off_its_site_Å": 0.06, "largest_move_of_a_host_atom_Å": 0.22, "the_cell's_moment_μB": 0, "highest_filled_orbital": {"eV": -0.05, "percent_on_the_guest": 0}, "lowest_empty_orbital": {"eV": 3.84, "percent_on_the_guest": 22}}, "0": {"nearest_atoms_Å": {"N": [2.24, 2.25, 2.35, 2.49]}, "guest_off_its_site_Å": 0.1, "largest_move_of_a_host_atom_Å": 0.51, "the_cell's_moment_μB": 1, "moment_on_the_guest_μB": 0.13, "highest_filled_orbital": {"eV": 1.46, "percent_on_the_guest": 23}, "lowest_empty_orbital": {"eV": 3.59, "percent_on_the_guest": 19}}, "-1": {"nearest_atoms_Å": {"N": [2.29, 2.29, 2.48, 2.88]}, "guest_off_its_site_Å": 0.11, "largest_move_of_a_host_atom_Å": 0.98, "the_cell's_moment_μB": 0, "highest_filled_orbital": {"eV": 1.23, "percent_on_the_guest": 18}, "lowest_empty_orbital": {"eV": 5.0, "percent_on_the_guest": 12}}, "-2": {"nearest_atoms_Å": {"N": [2.37, 2.38, 2.59, 3.11]}, "guest_off_its_site_Å": 0.29, "largest_move_of_a_host_atom_Å": 0.94, "the_cell's_moment_μB": 1, "moment_on_the_guest_μB": 0.3, "highest_filled_orbital": {"eV": 2.54, "percent_on_the_guest": 30}, "lowest_empty_orbital": {"eV": 4.43, "percent_on_the_guest": 29}}, "-3": {"nearest_atoms_Å": {"N": [2.42, 2.43, 2.67], "Y": [3.06]}, "guest_off_its_site_Å": 0.47, "largest_move_of_a_host_atom_Å": 0.94, "the_cell's_moment_μB": 0, "highest_filled_orbital": {"eV": 2.45, "percent_on_the_guest": 32}, "lowest_empty_orbital": {"eV": 4.87, "percent_on_the_guest": 13}}}}}, "structure": {"host": {"relaxed_in": "r²SCAN", "relaxed_by": "our DFT code", "cell": {"a": 11.845, "b": 3.271, "c": 5.736, "beta": 118.34}, "sites": [["Y", "2a", 0, 0, 0], ["Al", "2a", 0.2359, 0, 0.8852], ["Al", "2a", 0.4979, 0, 0.4855], ["Al", "2a", 0.7508, 0, 0.414], ["N", "2a", 0.053, 0, 0.6809], ["N", "2a", 0.3036, 0, 0.2896], ["N", "2a", 0.5731, 0, 0.2669], ["N", "2a", 0.7878, 0, 0.784]], "starting_structure": "an ordered model of a disordered alloy, made by putting other elements into a structure from the Materials Project or the Crystallography Open Database and relaxing it with the learned potential PET-OMat"}, "defect_in_r²SCAN": {"supercell_vectors_Å": [[0.0, -9.812, 0.0], [9.133, 0.0, 5.029], [-8.634, -4.906, 5.067]], "the_16_nearest_atoms_from_the_guest_by_charge_Å": {"+1": [["N", 1.0, -1.83, -0.62], ["N", 1.0, 1.83, -0.62], ["N", -1.83, 0.0, -1.22], ["N", -0.31, 0.0, 2.24], ["Y", -3.22, 0.0, 0.53], ["Al", -1.82, -1.69, -2.14], ["Al", -1.82, 1.68, -2.14], ["Al", -0.03, 3.33, -0.06], ["Al", -0.03, -3.33, -0.06], ["Al", 1.48, 1.67, -2.49], ["Al", 1.48, -1.68, -2.49], ["Y", 2.89, 1.66, 0.54], ["Y", 2.89, -1.67, 0.54], ["Al", -1.3, 1.67, 2.67], ["Al", -1.3, -1.67, 2.67], ["Al", 1.53, -0.01, 3.06]], "0": [["N", 1.12, -1.86, -0.67], ["N", 1.13, 1.86, -0.67], ["N", -1.93, -0.01, -1.41], ["N", -0.23, -0.01, 2.44], ["Y", -3.1, -0.01, 0.47], ["Al", -1.78, 1.68, -2.21], ["Al", 0.05, 3.31, -0.11], ["Al", -1.78, -1.7, -2.21], ["Al", 0.05, -3.31, -0.11], ["Al", -1.23, 1.64, 2.67], ["Al", -1.23, -1.65, 2.67], ["Al", 1.55, 1.68, -2.51], ["Al", 1.55, -1.69, -2.51], ["Y", 2.97, 1.64, 0.53], ["Y", 2.97, -1.66, 0.52], ["Al", 1.61, -0.01, 3.08]], "-1": [["N", 1.16, -1.88, -0.62], ["N", 1.2, 1.87, -0.62], ["N", -0.18, -0.03, 2.49], ["N", -2.32, -0.02, -1.69], ["Y", -3.03, -0.03, 0.42], ["Al", 0.06, 3.27, -0.11], ["Al", 0.06, -3.3, -0.11], ["Al", -1.21, 1.58, 2.68], ["Al", 1.56, 1.68, -2.46], ["Al", -1.21, -1.64, 2.68], ["Al", -1.86, 1.68, -2.26], ["Al", 1.54, -1.71, -2.46], ["Al", -1.86, -1.72, -2.26], ["Y", 3.04, 1.62, 0.59], ["Y", 3.02, -1.67, 0.58], ["Al", 1.63, -0.03, 3.1]], "-2": [["N", 0.95, -2.0, -0.87], ["N", 0.98, 1.99, -0.87], ["N", -0.43, -0.03, 2.56], ["N", -2.47, -0.03, -1.89], ["Y", -3.11, -0.03, 0.24], ["Y", 2.74, 1.56, 0.42], ["Y", 2.72, -1.62, 0.41], ["Al", 1.45, -0.03, 2.94], ["Al", -0.18, 3.29, -0.32], ["Al", -1.46, 1.58, 2.55], ["Al", -0.19, -3.32, -0.32], ["Al", -1.46, -1.64, 2.55], ["Al", 1.32, 1.7, -2.67], ["Al", 1.31, -1.75, -2.67], ["N", 2.95, -0.04, 1.84], ["Al", -2.05, 1.68, -2.44]]}}}, "notes": {"on all the methods": ["Charges from +1 to −3 were calculated, in a supercell of 72 atoms whose images lie 9.8 Å apart. There, at one mean-value k-point, away from Γ, VASP relaxed 110 defect structures with PBEsol, and then, with r²SCAN, the best at each charge that the defect held. A relaxation stops, often at its first step in the second functional, once it is predicted to gain under 4 meV more in the first or 8 meV in the second (16 after its first step), and that gain is counted. One that runs out of steps may have up to 50 meV left. The size correction (after Kumagai and Oba) uses a static permittivity of 9.7 to 11.6 by axis. Of the structures in PBEsol, 28 began from random distortions on the reported site, at charges of +1, 0, −1, −2 and −3. Where PBEsol left other forms near the best there, the lowest few were relaxed in r²SCAN too. Last, eight in PBEsol began from the best structure of a nearby charge. That stage found no clearly lower state that is counted. Since the first supercell's size can decide between close structures, one more of them, at a charge of −3, was relaxed in r²SCAN in a larger one too. No clearly lower state came of that. Each of three sites of Al had its own search through the charges. The numbers here are for the site Al1, on which the defect costs least in r²SCAN, to within 0.05 eV, at a charge of 0.", "The levels on the other sites are only for information, and are from r²SCAN's energies in the first supercell, counted from HSE06's valence-band top. On Al3 it costs 0.09 eV more in mid-gap, and has (+1/0) at 2.29 eV; (0/−1) at 2.61 eV. On Al2 it costs 0.59 eV more in mid-gap, and has (+1/0) at 2.17 eV; (0/−1) at 2.51 eV.", "Only the nearest neighbours are listed, so longer bonds may be left out.", "An element's sites are numbered in the order in which the structure lists them.", "Every value leaves out spin–orbit coupling, which in r²SCAN hardly changes the host's gap.", "The host was relaxed with its symmetry kept. On a coarser k-mesh that both codes took, VASP's gap with the supercell's PAW files differs from our DFT code's in HSE06 by −0.021 eV (−0.6%), and in DD-RSH-CAM by −0.032 eV (−0.8%).", "DD-RSH-CAM's share of exact exchange comes from the electronic permittivity in r²SCAN, and wasn't made self-consistent. Fitted to the screening in the random-phase approximation on r²SCAN's bands, its inverse range is 1.39 Å⁻¹.", "The search can still miss a lower structure. In 91 settled defects of a random sample, twelve further random starting structures at each charge that they held lowered the least energy at some Fermi level by over 0.1 eV in 11, in r²SCAN's first supercell. The median of those falls was 0.4 eV (17% of the gap), and the largest 1.9 eV. Counting unstable charges too, 27 of 424 states fell by over 0.1 eV. This record's values include no such further random structures.", "To scale any error here, 0.1 eV is 2.7% of this crystal's gap in HSE06. The tests and other runs of ours that the methods' notes cite mostly used earlier builds of the programs."], "on r²SCAN": ["Aligned by the mean electrostatic potential, HSE06's valence-band top lies 0.67 eV below r²SCAN's, and its conduction-band bottom 0.05 eV above r²SCAN's, whose gap is 2.99 eV with the supercell's settings. Unless it is said below, a deep level stays put while those edges move, so its depth changes by that edge's shift.", "With r²SCAN, VASP also relaxed the states that are stable or nearly so in a larger supercell, of 144 atoms whose images lie 12.4 Å apart, and corrected them likewise. That changed their energies by −0.05 eV at +1, −0.06 eV at 0, −0.02 eV at −1, −0.19 eV at −2 and −0.24 eV at −3. The results include those changes, while the structures and the relaxation that follows a capture are the first cell's. Any other charge takes the change of the nearest one that was repeated. Counting from the valence-band top, the first cell alone gave (+1/0) at 1.97 eV; (0/−1) at 2.00 eV. A still larger cell might move (−1/−2) by up to as much again, either way.", "At a charge of +1, it has 4 N at 2.17 to 2.26 Å, where Al had 4 N at 1.91 to 2.06 Å. At a charge of 0, with one unpaired electron and 74% of the atoms' spin on three N and one Pb, it has 4 N at 2.27 to 2.45 Å, where Al had 4 N at 1.91 to 2.06 Å. At a charge of −1, it has 3 N at 2.29 to 2.49 Å, where Al had 4 N at 1.91 to 2.06 Å (of which 1 N is now 2.87 Å away), and one N atom has moved 1.0 Å away from the defect's site. At a charge of −2, with one unpaired electron, it has 3 N at 2.38 to 2.59 Å, where Al had 4 N at 1.91 to 2.06 Å (of which 1 N is now 3.11 Å away), and lies 0.3 Å off the site, and 2 N atoms have moved 0.8 to 0.9 Å away from the defect's site.", "These energies put the crystal 276 meV per atom above its competing phases of other formulas, so it is taken as level with them, which narrows the chemical potentials' range or fixes them.", "At a charge of 0 the defect can capture a hole from the valence-band top, which frees 1.96 eV. The atoms then move, by 2.1 amu^½ Å in mass-weighted distance, and give 0.77 eV to phonons, so the emission peaks at 1.20 eV. Of that relaxation, 0.19 eV is the correction for the cell's size, mostly for the ions' polarisation beyond it. The motion and its forces are only those within the cell. By the forces that set off that motion, the phonons' mean energy is 51 meV, and so the Huang–Rhys factor is 15. That makes the band 0.46 eV wide at half its height in the cold, and 0.53 eV at 300 K. The two states' parabolas cross 0.47 eV up, which is the classical barrier to capture without light. Any error in HSE06's gap passes into these energies. Stiff modes rule the phonons' mean energy, so the Huang–Rhys factor is a lower bound. The hole is taken from its band's edge, though by this method it first traps itself in this crystal, by perhaps 0.18 eV, which would lower the zero-phonon line by as much. In our tests of an earlier version of this method in GaN, emission peaks were 0.15 to 0.9 eV too low, or 4 to 26% of its gap.", "Spin–orbit coupling is left out, and could move a level in the 6p shell of Pb by half an eV or more, though hardly one in its 6s shell. That near the conduction-band bottom, and at so high a charge, (−1/−2) may not lie in the gap at all, given the error of the correction for the cell's size.", "N₂ is taken as no richer than at 1000 K and 1 bar, and all else is at 0 K. No growth is in equilibrium with so unstable a crystal. ", "At a charge of −3, where it isn't stable, the last carriers may be the band's own, which only so small a cell holds near the defect. The level (−1/−2) lies inside r²SCAN's own conduction band, and would leave the gap if it moved with that edge to HSE06's. The charge 0 is stable by only 0.04 eV, which is within this method's error, so it may not be stable at all. HSE06 often makes so wide a gap too narrow, by a few tenths of an eV or, in the widest, by over 2 eV, so levels may lie further from one edge or both than is given, and one just inside the true gap may be missed. The edges' error also passes into the formation energies of charged states, and of those with a shallow or localised carrier.", "The chemical potentials rest on energies at 0 K in r²SCAN, by our DFT code, of the elements, the host and any competing phases, each relaxed within its symmetry and searched for lower magnetic states in small cells. Those phases were picked from lists of known and predicted crystals by earlier calculations and learned potentials' estimates, so one may have been missed. Unmeasured cells that seem to be only the host with a little of the guest weren't counted."], "on HSE06": ["Our DFT code then relaxed the perfect cell and five of the defect's structures in HSE06, on the same lattice. The perfect cell's atoms moved by up to 0.01 Å, which gained 0.02 eV, and the defect's structures were given the same moves beforehand. The valence-band top and the gap of 3.73 eV are HSE06's by our DFT code for the crystal's own cell, whose atoms were relaxed likewise, but on a k-mesh and with its symmetry kept. That widened the gap by 0.02 eV.", "At each structure's end our DFT code searched for a lower electronic state, with the net spin free. The atoms were held in that search, so it can miss a state that is lower only once they have moved. For the states that count it found none more than 0.03 eV lower.", "With r²SCAN, VASP also relaxed the states that are stable or nearly so in a larger supercell, of 144 atoms whose images lie 12.4 Å apart, and corrected them likewise. That changed their energies by −0.05 eV at +1, −0.06 eV at 0, −0.02 eV at −1, −0.19 eV at −2 and −0.24 eV at −3. HSE06 wasn't run in that cell, and its energies at those charges are given the same changes. A still larger cell might move a level by up to as much again, either way. Any other charge takes the change of the nearest one that was repeated.", "As the Fermi level rises through the gap, the defect's charge goes from +1 to −1, then −2, then −3. (+1/−1) lies 2.02 eV above the valence-band top and 1.71 eV below the conduction-band bottom. It takes more than one electron at once, but there the charge 0 lies 0.03 eV higher, so near that a negative U isn't shown. (−1/−2) lies 3.64 eV above the valence-band top and 0.09 eV below the conduction-band bottom. (−2/−3) lies 3.65 eV above the valence-band top and 0.08 eV below the conduction-band bottom.", "Counting from the valence-band top, the study from r²SCAN's energies, in HSE06's gap of 3.71 eV on r²SCAN's structure, has (+1/0) at 1.96 eV; (0/−1) at 2.04 eV; (−1/−2) at 3.66 eV.", "At a charge of +1, it has 4 N at 2.16 to 2.23 Å, where Al had 4 N at 1.91 to 2.07 Å. At a charge of −1, it has 3 N at 2.28 to 2.47 Å, where Al had 4 N at 1.91 to 2.07 Å (of which 1 N is now 2.87 Å away), and one N atom has moved 1.0 Å away from the defect's site. At a charge of −2, with one unpaired electron and 31% of the atoms' spin on one Pb, it has 3 N at 2.37 to 2.59 Å, where Al had 4 N at 1.91 to 2.07 Å (of which 1 N is now 3.10 Å away), and lies 0.3 Å off the site, and 2 N atoms have moved 0.8 to 0.9 Å away from the defect's site. At a charge of −3, it has 3 N at 2.42 to 2.66 Å, where Al had 4 N at 1.91 to 2.07 Å (of which 1 N is now 3.29 Å away), and lies 0.5 Å off the site, and 2 N atoms have moved 0.9 Å away from the defect's site.", "The defect's own relaxation in HSE06 gained 0.02 eV at +1, 0.01 eV at 0, 0.02 eV at −1, 0.02 eV at −2 and 0.01 eV at −3.", "The following capture's numbers are only for information, and aren't settled, since one of its two states isn't counted as stable. At a charge of −1 the defect can capture a hole from the valence-band top, which frees 1.99 eV. The atoms then move, by 3.2 amu^½ Å in mass-weighted distance, and give 0.71 eV to phonons, so the emission peaks at 1.28 eV. Of that relaxation, 0.19 eV is the correction for the cell's size, mostly for the ions' polarisation beyond it. The motion and its forces are only those within the cell. By the forces that set off that motion, the phonons' mean energy is 49 meV, and so the Huang–Rhys factor is 14. That makes the band 0.44 eV wide at half its height in the cold, and 0.51 eV at 300 K. The two states' parabolas cross 0.57 eV up, which is the classical barrier to capture without light. Any error in HSE06's gap passes into these energies. This capture is at the level (0/−1), 1.99 eV above the valence-band top and 1.74 eV below the conduction-band bottom. That isn't among the levels above, since the state at a charge of 0 misses being stable by 0.03 eV where it comes nearest. In that state, with one unpaired electron and 60% of the atoms' spin on two N and one Pb, it has 4 N at 2.25 to 2.46 Å, where Al had 4 N at 1.91 to 2.07 Å.", "Spin–orbit coupling is left out, and could move a level in the 6p shell of Pb by half an eV or more, though hardly one in its 6s shell. That near the conduction-band bottom, and at so high a charge, (−1/−2) and (−2/−3) may not lie in the gap at all, given the error of the correction for the cell's size.", "The charge −2 is stable by only 0.01 eV, which is within this method's error, so it may not be stable at all. HSE06 often makes so wide a gap too narrow, by a few tenths of an eV or, in the widest, by over 2 eV, so levels may lie further from one edge or both than is given, and one just inside the true gap may be missed."], "on DD-RSH-CAM": ["Our DFT code then relaxed the perfect cell and five of the defect's structures in DD-RSH-CAM, on the same lattice. The perfect cell's atoms moved by up to 0.01 Å, which gained 0.03 eV, and the defect's structures were given the same moves beforehand. The valence-band top and the gap of 4.26 eV are DD-RSH-CAM's by our DFT code for the crystal's own cell, whose atoms were relaxed likewise, but on a k-mesh and with its symmetry kept. That widened the gap by 0.04 eV. DD-RSH-CAM's share of exact exchange falls from 100% at short range to 20% at long range, which is the inverse of the crystal's electronic permittivity, and is half way between at 0.3 Å.", "At each structure's end our DFT code searched for a lower electronic state, with the net spin free. The atoms were held in that search, so it can miss a state that is lower only once they have moved. For the states that count it found none more than 0.03 eV lower.", "With r²SCAN, VASP also relaxed the states that are stable or nearly so in a larger supercell, of 144 atoms whose images lie 12.4 Å apart, and corrected them likewise. That changed their energies by −0.05 eV at +1, −0.06 eV at 0, −0.02 eV at −1, −0.19 eV at −2 and −0.24 eV at −3. DD-RSH-CAM wasn't run in that cell, and its energies at those charges are given the same changes. A still larger cell might move a level by up to as much again, either way. Any other charge takes the change of the nearest one that was repeated.", "As the Fermi level rises through the gap, the defect's charge goes from +1 to 0, then −1, then −2, then −3. (+1/0) lies 2.52 eV above the valence-band top and 1.73 eV below the conduction-band bottom. (0/−1) lies 2.53 eV above the valence-band top and 1.73 eV below the conduction-band bottom. (−1/−2) lies 4.06 eV above the valence-band top and 0.20 eV below the conduction-band bottom. (−2/−3) lies 4.10 eV above the valence-band top and 0.16 eV below the conduction-band bottom.", "Counting from the valence-band top, the study from r²SCAN's energies, in HSE06's gap of 3.7 eV, has (+1/0) at 1.96 eV; (0/−1) at 2.04 eV; (−1/−2) at 3.66 eV. That puts (+1/0) 1.75 eV, (0/−1) 1.67 eV and (−1/−2) 0.05 eV below HSE06's conduction-band bottom.", "At a charge of +1, it has 4 N at 2.16 to 2.23 Å, where Al had 4 N at 1.91 to 2.07 Å. At a charge of 0, with one unpaired electron and 63% of the atoms' spin on two N and one Pb, it has 4 N at 2.24 to 2.49 Å, where Al had 4 N at 1.91 to 2.07 Å. At a charge of −1, it has 3 N at 2.29 to 2.48 Å, where Al had 4 N at 1.91 to 2.07 Å (of which 1 N is now 2.88 Å away), and one N atom has moved 1.0 Å away from the defect's site. At a charge of −2, with one unpaired electron, it has 3 N at 2.37 to 2.59 Å, where Al had 4 N at 1.91 to 2.07 Å (of which 1 N is now 3.11 Å away), and lies 0.3 Å off the site, and 2 N atoms have moved 0.7 to 0.9 Å away from the defect's site. At a charge of −3, it has 3 N at 2.42 to 2.67 Å, where Al had 4 N at 1.91 to 2.07 Å (of which 1 N is now 3.29 Å away), and lies 0.5 Å off the site, and 2 N atoms have moved 0.9 Å away from the defect's site.", "The defect's own relaxation in DD-RSH-CAM gained 0.02 eV at +1, 0.02 eV at 0, 0.02 eV at −1, 0.04 eV at −2 and 0.03 eV at −3.", "At a charge of 0 the defect can capture a hole from the valence-band top, which frees 2.52 eV. The atoms then move, by 2.2 amu^½ Å in mass-weighted distance, and give 0.96 eV to phonons, so the emission peaks at 1.57 eV. Of that relaxation, 0.20 eV is the correction for the cell's size, mostly for the ions' polarisation beyond it. The motion and its forces are only those within the cell. By the forces that set off that motion, the phonons' mean energy is 53 meV, and so the Huang–Rhys factor is 18. That makes the band 0.53 eV wide at half its height in the cold, and 0.60 eV at 300 K. The two states' parabolas cross 0.64 eV up, which is the classical barrier to capture without light. Any error in DD-RSH-CAM's gap passes into these energies. Stiff modes rule the phonons' mean energy, so the Huang–Rhys factor is a lower bound. This hybrid's light, as it's calculated here, wasn't checked against measurement.", "Spin–orbit coupling is left out, and could move a level in the 6p shell of Pb by half an eV or more, though hardly one in its 6s shell. That near the conduction-band bottom, and at so high a charge, (−1/−2) and (−2/−3) may not lie in the gap at all, given the error of the correction for the cell's size.", "The charges 0 and −2 are stable by 0.02 eV at most, which is within this method's error, so they may not all be stable.", "The search can miss holes that are trapped on separate anions, and the hybrid was given a further start for them only where its notes say so, on one choice of atoms. So a state with several holes may lie lower than any here, by some tenths of an eV or more, which would move or add levels on the valence band's side."]}, "run_times": ["HSE06 single point, with a search for lower states, in our DFT code, 2 runs (72 atoms): 175 to 216 s each on 8 vCPUs (AMD EPYC).", "HSE06 relaxation, with a search for lower states, in our DFT code, 6 runs (72 atoms): 117 to 1,286 s each on 8 vCPUs (AMD EPYC, Intel Xeon).", "HSE06 band edges of the host in our DFT code (8 atoms): 15 s on 16 vCPUs (AMD EPYC).", "HSE06 relaxation of the host's own cell in our DFT code (8 atoms): 34 s on 8 vCPUs (AMD EPYC).", "HSE06 band edges of the host in our DFT code (8 atoms): 35 s on 8 vCPUs (Intel Xeon).", "DD-RSH-CAM single point, with a search for lower states, in our DFT code, 2 runs (72 atoms): 121 to 261 s each on 8 vCPUs (AMD EPYC).", "DD-RSH-CAM relaxation, with a search for lower states, in our DFT code, 6 runs (72 atoms): 179 to 2,377 s each on 8 vCPUs (AMD EPYC, Intel Xeon).", "DD-RSH-CAM band edges of the host in our DFT code (8 atoms): 25 s on 16 vCPUs (AMD EPYC).", "DD-RSH-CAM relaxation of the host's own cell in our DFT code (8 atoms): 42 s on 8 vCPUs (AMD EPYC).", "DD-RSH-CAM band edges of the host in our DFT code (8 atoms): 39 s on 8 vCPUs (AMD EPYC).", "HSE06 single point of a reference in our DFT code, 2 runs (1 atoms): 12 to 34 s each on 8 vCPUs (AMD EPYC).", "r²SCAN single point, with a search for lower states, in our DFT code, 5 runs (72 atoms): 29 to 251 s each on 8 vCPUs (AMD EPYC, Intel Xeon).", "r²SCAN single point of a reference in our DFT code, 2 runs (1 atoms): 3 s each on 8 vCPUs (AMD EPYC).", "G₀W₀ of the host in our DFT code (8 atoms): 34 s on 16 vCPUs (Intel Xeon).", "G₀W₀ of a doped supercell in our DFT code, 2 runs (72 atoms): 44 to 124 s each on 16 vCPUs (AMD EPYC)."]}